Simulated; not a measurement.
{"formula": "NaAs4O6Br", "space_group": "Pnma", "property": "spin–orbit splittings at the band edges", "method": {"name": "r²SCAN with spin–orbit coupling", "program": "dft", "known_error": "In our tests on 11 semiconductors with no atom heavier than tellurium, r²SCAN's split-off energies were typically 5% under the measured ones (in Carrier and Wei, arXiv:cond-mat/0403409), while its gaps are usually too narrow, and its spin splittings have had only one test against measurement (Sakano et al., arXiv:1205.3005)."}, "notes": ["The bands, and so the gap, were made self-consistent with spin–orbit coupling, with no atom moved.", "The crystal has an inversion, which with time reversal keeps every level twofold, so no band's spins are split.", "Coordinates of k are in the reciprocal axes of the conventional cell.", "The remaining notes are on the crystal's structure and ground state.", "The gap in r²SCAN+rVV10 is typically 20 to 30% too narrow, by our tests."], "structure": {"cell": {"a": 18.675, "b": 5.237, "c": 7.992}, "sites": [["Na", "4c", 0.0567, 0.25, 0.0942], ["As", "4c", 0.0449, 0.25, 0.6486], ["As", "4c", 0.1791, 0.25, 0.4069], ["As", "4c", 0.3337, 0.25, 0.7072], ["As", "4c", 0.3863, 0.25, 0.3304], ["O", "4c", 0.1389, 0.25, 0.61], ["O", "4c", 0.4051, 0.25, 0.5502], ["O", "8d", 0.0463, 0.5011, 0.8028], ["O", "8d", 0.1214, 0.0013, 0.3229], ["Br", "4c", 0.2156, 0.25, 0.0004]], "relaxed_in": "r²SCAN+rVV10", "starting_structure": "a measured one from the Crystallography Open Database"}, "values": {"r²SCAN_gap_without_the_coupling_eV": 3.61, "r²SCAN_gap_with_the_coupling_eV": 3.59, "valence_top_at": "Γ", "conduction_bottom_at": "near k = (0, 0, 0.33)", "valence_spin_splitting_meV": 0, "valence_spin_splitting_coefficient_α_eV_Å": 0, "conduction_spin_splitting_meV": 0, "conduction_spin_splitting_coefficient_α_eV_Å": 0}, "ground_state": {"method": "r²SCAN+rVV10", "program": "dft", "energy_above_hull_meV_per_atom": 0, "magnetic_order": "none"}, "notes_on_the_results": {"notes": ["Without the coupling, neither edge is a threefold level that lies clear of the other bands, so no split-off energy is given."]}, "run_times": {"this_property": ["r²SCAN single point (48 atoms, 12 k-points): 19 s on 4 vCPUs (AMD EPYC).", "r²SCAN single point (48 atoms, 48 k-points): 15 s on 16 vCPUs (AMD EPYC).", "r²SCAN single point with band energies, 3 runs (48 atoms, 12 k-points): from 12 s (bands at 7 k-points) to 32 s (bands at 36 k-points) on 16 vCPUs (AMD EPYC), summing to 63 s.", "r²SCAN+SOC single point with band energies (48 atoms, 12 k-points, with a search for the band edges over many further k-points): 43 s on 16 vCPUs (AMD EPYC).", "Together these used 34 vCPU-minutes."]}}